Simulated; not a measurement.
{"formula": "Ba2MoF8", "space_group": "C2/m", "property": "relaxed structure and formation energy", "method": {"name": "r²SCAN+U (U = 2.7 eV on Mo)", "program": "dft", "known_error": "On oxides and halides with a U in our tests, it missed measured formation enthalpies by 0.03 eV per atom and volumes by 1% on average. Its competing phases and elements may have used any of our builds. Put on one zero, their energies agreed within 0.13 meV per atom in nine of ten, but about one magnetic run in fifty ended in another state."}, "notes": ["The energies of the metals with a U, and of O₂, F₂ and Cl₂, each have a shift that is fitted to measured formation enthalpies.", "In our tests on fluorides of Cr and Co, the method favoured the metal's higher valence by about 0.2 eV per metal atom, which bears on the energy above the hull.", "A label such as F1 counts that element's sites, in the structure's order.", "The formation energy is relative to bcc Ba, Mo's fitted energy and F₂'s fitted energy.", "Our list of phases has no other structure of this formula, so none was compared.", "The gap in r²SCAN+U may be too narrow, but a U on Mo or W can also open a gap in a crystal that is really a metal.", "r²SCAN+U can choose the wrong magnetic order, or give one to a crystal that really has none."], "caution": "Some of these results are doubtful; see the notes after them.", "values": {"formation_energy_eV_per_atom": -3.562, "energy_above_hull_meV_per_atom": 34, "band_gap_eV": 1.86, "gap_is_direct": false, "least_direct_gap_eV": 1.9, "density_g_per_cm3": 4.31, "volume_Å3_per_atom": 18.29, "magnetic_order": "ferromagnetic", "kind_of_order_is_decided_in_this_method": false, "net_moment_μB_per_formula_unit": 2.0, "dimensions_of_bonding": 3, "is_polar": false, "nearest_neighbours_Å": {"Mo–F": 1.92, "Ba–F": 2.56}, "neighbours": {"Ba": "8 F at 2.56 to 2.82 Å [BaF₈ triangular dodecahedron]", "Mo": "6 F (2 at 1.92 and 4 at 2.00 Å) [MoF₆ octahedron, angles 84 to 96°]", "F1": "1 Mo at 1.92 Å and 1 Ba at 2.70 Å", "F2": "3 Ba (1 at 2.56, 1 at 2.59 and 1 at 2.60 Å)", "F3": "1 Mo at 2.00 Å and 2 Ba at 2.72 and 2.82 Å"}, "shortest_distances_of_other_pairs_Å": {"Ba–Mo": 3.95}, "lowest_mixture_of_other_formulas": [{"formula": "BaMoF6", "space_group": "P-1", "share_of_atoms": 0.727, "formation_energy_eV_per_atom": -3.37, "structure_is_by_analogy": true}, {"formula": "BaF2", "space_group": "Fm-3m", "share_of_atoms": 0.273, "formation_energy_eV_per_atom": -4.197, "structure_is_from": "the Materials Project"}], "energy_above_that_mixture_meV_per_atom": 34}, "structure": {"cell": {"a": 10.755, "b": 7.99, "c": 4.962, "beta": 109.28}, "sites": [["Ba", "4i", 0.3367, 0, 0.6404], ["Mo", "2a", 0, 0, 0], ["F", "4i", 0.1107, 0, 0.7652], ["F", "4i", 0.4107, 0, 0.1924], ["F", "8j", 0.1224, 0.168, 0.2492]], "relaxed_in": "r²SCAN+U (U = 2.7 eV on Mo)", "before_relaxation": {"source": "a calculated one from the Alexandria database", "space_group": "C2/m", "cell": {"a": 10.892, "b": 8.187, "c": 5.021, "beta": 109.77}, "sites": [["Ba", "4i", 0.3366, 0, 0.6387], ["Mo", "2a", 0, 0, 0], ["F", "4i", 0.1123, 0, 0.7666], ["F", "4i", 0.4109, 0, 0.1922], ["F", "8j", 0.1195, 0.1728, 0.2468]]}}, "notes_on_the_results": {"notes": ["A learned potential took the relaxation's first steps, and DFT finished it. Its relaxation looked for no distortion of lower symmetry, except any that an order of spins or orbitals brings. A separate calculation of its harmonic phonons, in the same method, gave an imaginary mode. That may mean that the crystal would distort at 0 K, but in a metal or a magnet it can also be only an error of that calculation. These values are for the structure as given.", "The hull is built from a list of measured and predicted phases of these elements, in the same method. Most of those were relaxed by a learned potential and then loosely by DFT, which in a few left the potential's cell as it was. Where a further search of such a phase's structure and magnetic order ended lower and lowers the hull, that result counts.", "Another state ties with parallel spins, which are shown by convention.", "The lowest orders that were compared lie within 1 meV per magnetic atom of each other, so in this method the crystal would order only below about 10 K, if at all, unless other pairs of spins couple more strongly.", "Through its 8 F, Ba shares edges with 4 Ba and 1 Mo, and corners with 2 Ba and 3 Mo. Through its 6 F, Mo shares edges with 2 Ba, and corners with 6 Ba.", "The relaxed crystal is itself among the listed phases, one from Alexandria.", "The magnetic order is undecided, since the lowest states are too close to rank with confidence.", "The gap depends on the order: in r²SCAN+U and on the same k-points, another state, with opposed spins and no net moment, has a gap that is 0.09 eV wider.", "Occupations of the d shells' natural orbitals, out of 1 for each spin, with U = 2.7 eV on Mo: Mo, majority 0.98, 0.97, 0.30, 0.27, 0.23 and minority 0.28, 0.25, 0.18, 0.15, 0.13.", "The electrons with a U may settle in several states, and this is the lowest that a search found in this cell.", "The band gap is indirect, from the zone-boundary point k = (1, 0, 0) to the zone-boundary point k = (0, 0, 0.5). Both edges of the gap belong to the majority spin. The least direct gap within one spin lies at a point near k = (0, 0.68, 0). Here k is in the reciprocal axes of the conventional cell."]}, "run_times": {"relaxation_and_ground_state": ["The learned potential PET-MAD, first guess at the structure, which DFT may not use (11 atoms): 12 s on 4 vCPUs (Intel Xeon).", "r²SCAN+U single point, 9 runs (11 atoms): from 8 s (60 k-points, light settings) to 15 s (45 k-points, spin-polarised) on 4 vCPUs (AMD EPYC), summing to 1.8 min.", "r²SCAN+U single point, 7 runs (spin-polarised): from 8 s (22 atoms, 30 k-points, light settings) to 25 s (22 atoms, 100 k-points) on 16 vCPUs (AMD EPYC), summing to 92 s.", "r²SCAN+U search for the lowest filling of the orbitals, 2 runs (11 atoms, 12 k-points, spin-polarised, light settings): 8 to 51 s each on 4 vCPUs (AMD EPYC).", "r²SCAN+U relaxation (11 atoms, 45 k-points, spin-polarised, 6 steps): 15 s on 16 vCPUs (AMD EPYC).", "r²SCAN+U single point with band energies, 2 runs (11 atoms, 200 k-points, spin-polarised): 15 s (bands at 35 k-points) and 21 s (bands at 91 k-points) on 16 vCPUs (AMD EPYC).", "Together these used 50 vCPU-minutes."]}}